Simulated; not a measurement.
{"formula": "La4Te3", "space_group": "I-43d", "property": "Bader charges", "method": {"name": "r²SCAN+rVV10, with Bader's analysis of the density", "program": "our DFT code", "known_error": "In our tests on over 100 crystals, our DFT code's and VASP's mean charges of an element differed by 0.01 e in the median, and by about 0.3 e at most, in perchlorates, where our DFT code's match a calculation with all the electrons."}, "notes": ["A Bader charge is not an oxidation state: in a salt it's usually smaller, and in an alloy it also counts how the atoms share the space.", "Our own script averages the atoms' charges, and gives any maximum of the density on a bond between two like atoms of a non-metal or metalloid to those atoms.", "Electrons between the atoms, as in an electride, count as an atom's unless the density has a maximum there.", "The values leave out spin–orbit coupling."], "structure": {"cell": {"a": 9.591}, "sites": [["La", "16c", 0.0713, 0.0713, 0.0713], ["Te", "12a", 0.375, 0, 0.25]], "relaxed_in": "r²SCAN+rVV10", "starting_structure": "a calculated one from the Alexandria database"}, "values": {"mean_charges_e": {"La": 1.17, "Te": -1.56}, "mean_basin_volumes_Å3": {"La": 26.1, "Te": 38.7}}, "ground_state": {"method": "r²SCAN+rVV10", "program": "our DFT code", "energy_above_hull_meV_per_atom": 31, "magnetic_order": "none"}, "run_times": {"this_property": ["Our DFT code, r²SCAN+rVV10 single point with Bader charges (14 atoms, 6×6×6 k-mesh): 70 s on 4 vCPUs (Intel Xeon)."]}}